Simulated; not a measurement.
{"formula": "Cs2VAs2", "space_group": "Ibam", "property": "refractive index and optical absorption", "method": {"name": "r²SCAN+rVV10 by independent particles, moved to HSE06's gap, without excitons, local fields, phonons or spin–orbit coupling", "program": "dft", "known_error": "We have no test on magnets, and in our tests on 54 other crystals with direct gaps over 1.2 eV, it missed the refractive index measured below the gap by 3% on average."}, "notes": ["HSE06 can open a false gap in a magnetic chalcogenide, pnictide or intermetallic compound of V, Cr, Fe, Co or Ni that is really a metal, or make a real gap far too wide: in one of our tests three times the measured one.", "The onsets share the error of HSE06's gap. In our tests on 44 magnetic insulators of 3d metals, HSE06 missed the measured gap, mostly an edge of absorption, by 0.7 eV on average, and was usually too wide.", "The remaining notes are on the crystal's structure and ground state.", "r²SCAN+rVV10 can choose the wrong magnetic order, or give one to a crystal that really has none."], "caution": "Some of these results are doubtful; see the notes after them.", "values": {"refractive_index_at_long_wavelengths": 3.12, "electronic_permittivity": 10.9, "refractive_index_at_589_nm": 2.92, "refractive_index_at_589_nm_by_polarisation": {"along a": 2.66, "along b": 2.57, "along c": 3.53}, "birefringence_at_long_wavelengths": 2.273, "birefringence_at_589_nm": 0.963, "abbe_number": null, "onset_of_direct_absorption_at_1_per_μm_eV": 0.76, "onset_above_band_gap_eV": 0.0, "onset_of_direct_absorption_at_10_per_μm_eV": 0.78, "direct_absorption_at_589_nm_per_μm": 7.8, "efficiency_of_an_ideal_solar_cell_0.5_μm_thick_by_direct_absorption_percent": 23.6}, "structure": {"cell": {"a": 7.743, "b": 14.404, "c": 6.321}, "sites": [["Cs", "8j", 0.1505, 0.3455, 0], ["V", "4a", 0, 0, 0.25], ["As", "8j", 0.1668, 0.0899, 0]], "relaxed_in": "r²SCAN+rVV10", "starting_structure": "a calculated one from the Open Quantum Materials Database"}, "ground_state": {"method": "r²SCAN+rVV10", "program": "dft", "energy_above_hull_meV_per_atom": 0, "magnetic_order": "antiferromagnetic", "kind_of_order_is_decided_in_this_method": false}, "notes_on_the_results": {"notes": ["Every transition is moved up by 0.60 eV, which makes the least direct gap 0.76 eV, as in HSE06. That is also its band gap.", "The transition across r²SCAN+rVV10's least direct gap is allowed: its Kane energy 2|p|²/m is 1.15 eV, as a mean over polarisations (0.00 along a, 0.00 along b and 3.4 along c).", "Some polarisation reaches 1 per μm at 0.76 eV, and at 1.79 eV all of them do, a spread of 1.03 eV. By axis, it is first reached at 1.79 eV along a, 1.07 eV along b and 0.76 eV along c. In between, the strongest absorption falls back to 1.9 per μm, at 1.74 eV.", "Up to 8 eV, the mean ε₂, smoothed by 0.1 eV, has peaks of 17 at 0.9 eV, 6.2 at 2.8 eV, 7.8 at 3.8 eV and 6.2 at 4.8 eV.", "Light of 589 nm lies above the direct gap, so the index there is the real part of a complex one, which we haven't tested and which can change fast with the wavelength. The mean index rises by 0.3266 from 656 to 486 nm, for an Abbe number of 5.9, which doesn't count, since the crystal absorbs at or near those wavelengths.", "The mean indices, the absorption, its onsets and the efficiency are from n and k averaged over the three principal polarisations, whose permittivities are the eigenvalues of the complex tensor. The electronic permittivity is the mean of those eigenvalues in the static limit, and so needn't be the mean index squared. At 589 nm the three polarisations have indices of 2.57, 2.66 and 3.53, and coefficients 4πk/λ of 3.4, 3.1 and 17 per μm. Where the polarisations differ much, a real film or powder can be far from their mean, depending on its grains' size and orientation.", "Sunlight (AM1.5G) offers 57.3 mA/cm² above the band gap of 0.76 eV, of which a film 500 nm thick on a mirror, with no reflection at its front, absorbs 54.0. With only the radiative loss of a perfect absorber with that gap, a film's efficiency would be 23.6%. That is as uncertain as the absorption near the edge.", "The shift exceeds the gap that it corrects, so the strength of the absorption near the edge is uncertain. Where that absorption is strong, the index is uncertain too, even at long wavelengths. In a magnet one shift for all transitions is crude, and those within an ion's own shell, which colour many such crystals, are missing.", "The remaining notes are on the crystal's structure and ground state.", "The magnetic order is undecided, since the lowest states are too close to rank with confidence.", "Calculated moments can open a gap as narrow as this crystal's in one that is really a metal, as r²SCAN's do in TaSe₂, though a real gap may also be wider."]}, "run_times": {"this_property": ["HSE06 single point with band energies, 2 runs (20 atoms, 15 k-points, spin-polarised): 95 s (bands at 5 k-points) and 2.2 min (bands at 7 k-points) on 32 vCPUs (Intel Xeon).", "HSE06 single point (20 atoms, 15 k-points, spin-polarised): 51 s on 32 vCPUs (Intel Xeon).", "r²SCAN+rVV10 single point with independent-particle optics (20 atoms, 128 k-points, 64-point k-mesh for the optics, 262 bands, k·p interpolation between the k-points, spin-polarised): 95 s on 16 vCPUs (AMD EPYC).", "r²SCAN+rVV10 single point with independent-particle optics (20 atoms, 128 k-points, 1 k-point for the optics, 47 empty bands, spin-polarised): 5.8 min on 16 vCPUs (Intel Xeon).", "Together these used 4.4 vCPU-hours."]}}